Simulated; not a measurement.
{"formula": "CeSiO4", "space_group": "I4_1/amd", "property": "lattice thermal conductivity", "of": {"temperature_K": 600}, "method": {"name": "the phonons' Boltzmann equation with three-phonon, four-phonon and isotope scattering, and wave-like tunnelling between branches, on forces from r²SCAN", "program": "The DFT code, phono3py 4.13 and FourPhonon 1.3, with our own scripts for the force constants", "known_error": "In our test of r²SCAN near 300 K on 44 crystals that are bonded in three dimensions, it lay typically 13% above single crystals' measured values and 50% above polycrystals', and one in ten was off by a factor of 2."}, "notes": ["The conductivity is a mean over directions, for the perfect lattice as it is at 0 K, whether or not that survives to this temperature.", "The force constants were fitted to the forces in 76 randomly displaced supercells, with Born charges found by perturbation theory with r²SCAN.", "The strongest bonds set the cubic forces' share, which says little of a loosely held atom.", "The carriers' medians are weighted by the heat that each mode carries, and that of the free path needn't be the product of the other two. These medians follow whichever modes still carry the heat, so more scattering can raise them.", "Branches are counted from the lowest at each wavevector.", "The phonons' mesh has 686 wavevectors, and a listed mode's share of the heat is that of all its equivalent wavevectors together. The modes nearest Γ also stand for the longer waves that the mesh misses, so their shares, and those of the lowest frequencies, depend on the mesh.", "Tunnelling between branches is in the conductivity, and is left out of the shares of the heat and of the medians.", "Wavevectors q are in the reciprocal axes of the conventional cell.", "The remaining notes are on the crystal's structure and ground state.", "The gap in r²SCAN is typically 20 to 30% too narrow, by our tests."], "values": {"conductivity_W_per_m_K": 5.5, "conductivity_by_axis_W_per_m_K": {"a": 5.1, "b": 5.1, "c": 6.4}, "isotopically_pure_conductivity_W_per_m_K": 5.5, "conductivity_in_100_nm_grains_W_per_m_K": 4.4, "conductivity_by_axis_within_one_100_nm_grain_W_per_m_K": {"a": 4.1, "b": 4.1, "c": 5.0}, "frequency_below_which_heat_is_carried_in_100_nm_grains_cm-1": {"50%": 90, "90%": 324}, "percent_of_heat_by_the_lowest_three_branches_in_100_nm_grains": 65, "lattice_thermal_diffusivity_mm2_per_s": 1.9, "isochoric_heat_capacity_MJ_per_m3_K": 2.92, "heat_carriers": {"median_free_path_nm": 16, "median_speed_km_per_s": 3.5, "median_lifetime_ps": 4.5, "percent_of_heat_capacity_that_carries_half_the_heat": 1.3}, "frequency_below_which_heat_is_carried_cm-1": {"50%": 77, "90%": 277}, "percent_of_heat_by_frequency_cm-1": {"0 to 50": 20, "50 to 100": 43, "100 to 150": 15, "150 to 200": 8, "200 to 250": 2, "250 to 300": 2, "300 to 350": 2, "350 to 400": 0, "400 to 450": 1, "450 to 500": 1, "over 500": 4}, "percent_of_heat_by_branch": {"1": 31, "2": 23, "3": 19, "4": 5, "5": 3, "6": 2, "7 to 36": 19}, "modes_that_carry_the_most_heat": [{"branch": 3, "at": "q = (1/7, 0, 1/7)", "equivalent_wavevectors": 8, "frequency_cm-1": 77, "speed_km_per_s": 7.3, "lifetime_ps": 6.5, "percent_of_heat": 3.5}, {"branch": 2, "at": "q = (1/7, 0, 0)", "equivalent_wavevectors": 4, "frequency_cm-1": 25, "speed_km_per_s": 3.6, "lifetime_ps": 46, "percent_of_heat": 3.2}, {"branch": 1, "at": "q = (1/7, 0, 1/7)", "equivalent_wavevectors": 8, "frequency_cm-1": 31, "speed_km_per_s": 3.3, "lifetime_ps": 28, "percent_of_heat": 3.0}, {"branch": 3, "at": "q = (0, 0, 1/7)", "equivalent_wavevectors": 2, "frequency_cm-1": 65, "speed_km_per_s": 8.3, "lifetime_ps": 13, "percent_of_heat": 2.9}, {"branch": 1, "at": "q = (1/7, 0, 0)", "equivalent_wavevectors": 4, "frequency_cm-1": 13, "speed_km_per_s": 1.9, "lifetime_ps": 150, "percent_of_heat": 2.9}, {"branch": 3, "at": "q = (1/7, 0, 0)", "equivalent_wavevectors": 4, "frequency_cm-1": 51, "speed_km_per_s": 7.2, "lifetime_ps": 8.6, "percent_of_heat": 2.4}, {"branch": 3, "at": "q = (1/7, 1/7, 1/7)", "equivalent_wavevectors": 8, "frequency_cm-1": 85, "speed_km_per_s": 6.8, "lifetime_ps": 5.4, "percent_of_heat": 2.2}, {"branch": 2, "at": "q = (2/7, 1/7, 0)", "equivalent_wavevectors": 8, "frequency_cm-1": 55, "speed_km_per_s": 6.0, "lifetime_ps": 7.2, "percent_of_heat": 2.0}], "heat_capacity_weighted_anharmonic_linewidth_percent_of_frequency": 2.6, "cubic_forces_at_classical_thermal_displacements_percent_of_harmonic": 20, "four_phonon_percent_of_heat_carrying_phonons_scattering": 10, "tunnelling_percent_of_conductivity": 9}, "structure": {"origin_choice": 2, "cell": {"a": 6.996, "c": 6.234}, "sites": [["Ce", "4a", 0, 0.75, 0.125], ["Si", "4b", 0, 0.25, 0.375], ["O", "16h", 0, 0.0712, 0.2066]], "relaxed_in": "r²SCAN", "starting_structure": "a measured one from the Crystallography Open Database"}, "ground_state": {"method": "r²SCAN", "program": "dft", "energy_above_hull_meV_per_atom": 22, "magnetic_order": "none"}, "notes_on_the_results": {"notes": ["The conductivity would be 14% higher without four-phonon scattering, and 1% higher in the relaxation-time approximation.", "Our own correction for the longest sound waves, which phono3py's mesh samples poorly, gives 11% of the conductivity.", "The grains' walls are taken to scatter every phonon. The conductivity in grains includes 0.48 W/(m K) of tunnelling, which was calculated again with the walls' scattering added to the modes' widths. The values by axis within one grain include tunnelling.", "Tunnelling isn't calculated again for the mean values without four-phonon scattering and with one isotope of each element, but is held at 0.48 W/(m K).", "By the fitted force constants, the lowest optical mode at Γ is 117 cm⁻¹, moving the atoms mostly perpendicular to c, with 100% of its kinetic energy on O; and the lowest mode of the waves that double the cell, at the zone-boundary point q = (0, 0, 1), is 58 cm⁻¹, moving the atoms mostly perpendicular to c, with 75% of its kinetic energy on Ce and 17% on O. A mode can be low because its atoms are heavy, so these shares needn't show which atom is held most loosely.", "A separate calculation of its harmonic spectrum, by frozen waves, found no imaginary mode at its own wavevectors."]}, "run_times": {"this_property": ["Drawing of randomly displaced supercells: 1 s on 4 vCPUs (Intel Xeon).", "r²SCAN single point, 30 runs: from 20 s (60 atoms, 2×2×2 k-mesh) to 1.7 min (60 atoms, 12 k-points) on 16 vCPUs, summing to 21 min.", "r²SCAN single point, 50 runs: from 31 s (36 atoms, 12 k-points) to 7.8 min (60 atoms, 9 k-points) on 4 vCPUs, summing to 96 min.", "r²SCAN DFPT permittivity and Born charges with their ground state (12 atoms, 5×5×5 k-mesh, 6×6×6 k-mesh for the field's response in a reduced basis, 12×12×12 k-mesh for the sum of the electric susceptibility): 90 s on 16 vCPUs (AMD EPYC).", "phono3py and FourPhonon, phonon Boltzmann transport with three-phonon scattering and randomly sampled four-phonon processes, after a fit of force constants to given forces (12 atoms, 686 three-phonon q-points): 2.3 min on 16 vCPUs (AMD EPYC).", "Together these used 13 vCPU-hours."]}}